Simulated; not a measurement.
{"formula": "AlTi3S6", "space_group": "P-1", "property": "orbital make-up of the electronic states", "method": {"name": "r²SCAN, with Löwdin's projections of the states", "program": "our DFT code", "known_error": "In our tests on 61 crystals, our DFT code and VASP agreed within 0.05 eV on a centre and 1 point on a share nine times in ten, but another choice of orbitals often changes a share by 10 to 60% of itself, and typically moves a centre by 0.1 eV, or by 0.3 for an early metal's d and 0.7 for a metal's p."}, "notes": ["Our DFT code projects the states on free atoms' orbitals, made orthogonal by Löwdin's method, and our own script averages over energy, so counts and shares are approximate.", "A shell's centre is the mean energy of the middle 80% of its filled states, over all its element's atoms, and its marks are the means around their 10% and 90% points. Its count includes its share of the bonds, so a formally empty shell has one too.", "Energies are from the valence-band top, and states are counted down to −17 eV. A shell may have gaps between its marks, so its centre is a mean and needn't be a level. Weight in a distant band can pull a mark far out, and the centre too.", "The shares of the highest filled and the lowest empty state are means over any states that are degenerate with them. Those within 0.3 eV can differ, since a flatter band nearby can outweigh that state.", "The rest of the states lies in shells that aren't named, such as most elements' outer s, or in no orbital, as between the atoms. Most metals' empty p shells aren't projected on, so their neighbours' counts and shares take in part of that weight.", "The remaining notes are on the crystal's structure and ground state.", "r²SCAN can choose the wrong magnetic order, or give one to a crystal that really has none."], "caution": "The crystal's structure or ground state is in some doubt; see the notes after the results.", "values": {"filled_shells": {"Al 3p": {"electrons_per_atom": 1.7, "centre_eV": null, "lower_mark_eV": null, "upper_mark_eV": -4.2}, "Ti 3d": {"electrons_per_atom": 2.7, "centre_eV": -3.11, "lower_mark_eV": null, "upper_mark_eV": -0.4}, "S 3p": {"electrons_per_atom": 4.7, "centre_eV": -4.12, "lower_mark_eV": -6.3, "upper_mark_eV": -2.4}}, "shares_within_0.3_eV_of_the_valence_band_top_percent": {"Ti 3d": 82, "S 3p": 13, "Al 3p": 1, "the rest": 4}, "shares_within_0.3_eV_of_the_conduction_band_bottom_percent": {"Ti 3d": 82, "S 3p": 10, "Al 3p": 2, "the rest": 6}, "shares_of_the_highest_filled_state_percent": {"Ti 3d": 78, "S 3p": 19, "Al 3p": 1, "the rest": 3}, "shares_of_the_lowest_empty_state_percent": {"Ti 3d": 80, "S 3p": 11, "Al 3p": 4, "the rest": 6}}, "structure": {"cell": {"a": 5.957, "b": 5.991, "c": 6.685, "alpha": 64.65, "beta": 63.93, "gamma": 60.26}, "sites": [["Al", "1a", 0, 0, 0], ["Ti", "1h", 0.5, 0.5, 0.5], ["Ti", "2i", 0.1605, 0.1999, 0.4788], ["S", "2i", 0.0868, 0.4041, 0.7608], ["S", "2i", 0.2394, 0.9102, 0.2551], ["S", "2i", 0.4044, 0.7637, 0.7474]], "relaxed_in": "r²SCAN", "starting_structure": "a calculated one from the Alexandria database"}, "ground_state": {"method": "r²SCAN", "program": "our DFT code", "energy_above_hull_meV_per_atom": 59, "magnetic_order": "antiferromagnetic"}, "notes_on_the_results": {"notes": ["Part of Al 3p lies far down, among the s bands, which pull its lower mark down to −14.3 eV, and can pull its centre too, which comes out at −9.18 eV, so neither is given as a value.", "Part of Ti 3d lies far down, among the s bands, which pull its lower mark down to −8.1 eV, so that isn't given as a value.", "The remaining notes are on the crystal's structure and ground state.", "The crystal's relaxation began in space group R-3 with 10 atoms in the primitive cell, and didn't keep that symmetry.", "Against the structure on which the magnetic orders were first compared, the lowest one's relaxation strains the crystal by up to 1.7% and shifts atoms by up to 0.14 Å.", "Calculated moments can open a gap as narrow as this crystal's in one that is really a metal, as r²SCAN's do in TaSe₂, though a real gap may also be wider."]}, "run_times": {"this_property": ["Our DFT code, r²SCAN single point with density of states (20 atoms, 168 k-points, 660-point k-mesh for the density of states, spin-polarised): 7.0 min on 16 vCPUs (Intel Xeon)."]}}